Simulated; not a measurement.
{"formula": "Cu2Nb8O21", "space_group": "C2/m", "property": "effective masses", "method": {"name": "r²SCAN without spin–orbit coupling or phonons, as the bare bands' conductivity masses, averaged over each edge's carriers at 300 K", "program": "The DFT code and BoltzTraP2 26.3.1"}, "notes": ["A carrier's mass is the harmonic mean over directions.", "The distance to the next band is the least at one k-point, among the states within 0.1 eV of the edge.", "Coordinates of k are in the reciprocal axes of the conventional cell.", "The remaining notes are on the crystal's structure and ground state.", "r²SCAN binds monovalent Cu in oxides too weakly against divalent Cu and the metal, by about 0.1 eV for each Cu atom in our test against measurement. So it makes Cu₂O unstable against CuO and Cu, though the real one is stable.", "r²SCAN puts Cu's and Ag's filled d levels too high, so such a compound's gap is typically 0.8 to 1.5 eV too narrow, and can close."], "caution": "Some of these results are doubtful; see the notes after them.", "values": {"electron_mass_mₑ": 2.1, "electron_masses_by_direction_mₑ": {"normal to the ab plane": 1.3, "along b": 2.5, "along a": 4.6}, "electron_density_of_states_mass_mₑ": 3.9, "effective_density_of_conduction_states_at_300_K_per_cm3": 2e+20, "conduction_bottom_at": "near k = (0.96, 0.27, −0.49)", "distance_to_the_next_conduction_band_eV": 0.13, "hole_mass_mₑ": 8.0, "hole_masses_by_direction_mₑ": {"at 4° from a": 4.4, "along b": 9.8, "at 4° from the normal to the ab plane": 21}, "hole_density_of_states_mass_mₑ": 13, "effective_density_of_valence_states_at_300_K_per_cm3": 1.2e+21, "valence_top_at": "zone-boundary point k = (1, 0, 0)", "distance_to_the_next_valence_band_eV": 0.0}, "structure": {"cell": {"a": 10.574, "b": 6.433, "c": 10.192, "beta": 100.25}, "sites": [["Cu", "4g", 0, 0.2497, 0], ["Nb", "4i", 0.0015, 0, 0.6857], ["Nb", "4i", 0.2445, 0, 0.9353], ["Nb", "4i", 0.3008, 0, 0.2725], ["Nb", "4i", 0.3797, 0, 0.666], ["O", "2c", 0, 0, 0.5], ["O", "4i", 0.0508, 0, 0.8899], ["O", "4i", 0.2028, 0, 0.7248], ["O", "4i", 0.3368, 0, 0.4898], ["O", "4i", 0.4119, 0, 0.8909], ["O", "8j", 0.0461, 0.3144, 0.688], ["O", "8j", 0.1579, 0.1838, 0.3129], ["O", "8j", 0.2297, 0.3197, 0.8927]], "relaxed_in": "r²SCAN", "starting_structure": "a measured one from the Crystallography Open Database"}, "ground_state": {"method": "r²SCAN", "program": "dft", "energy_above_hull_meV_per_atom": 12, "magnetic_order": "none"}, "notes_on_the_results": {"notes": ["HSE06 puts the valence top at zone-boundary point k = (0, 0, 0.5), so the holes' masses may differ from these.", "The gap of these bands, 1.04 eV, is well under HSE06's with spin–orbit coupling, 2.09, so their edges may be other states than the real ones, or have other shapes."], "on_the_method": {"known_error": "We have no test on bands as narrow as its holes', whose masses depend strongly on the functional, and whose real carriers often hop as small polarons."}}, "run_times": {"this_property": ["r²SCAN single point with band energies, 5 runs (31 atoms, 30 k-points): from 19 s (bands at 57 k-points) to 73 s (bands at 284 k-points) on 16 vCPUs, summing to 4.8 min.", "r²SCAN single point with band energies (31 atoms, 30 k-points, bands at 1 k-point): 23 s on 4 vCPUs (Intel Xeon).", "BoltzTraP2, band interpolation and Boltzmann transport (31 atoms, 8 bands, 571 irreducible k-points): 8 s on 4 vCPUs (AMD EPYC).", "Together these used 78 vCPU-minutes."]}}